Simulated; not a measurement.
{"formula": "Hf6NS", "space_group": "R-3", "property": "orbital make-up of the electronic states", "method": {"name": "r²SCAN, with Löwdin's projections of the states", "program": "our DFT code", "known_error": "In our tests on 61 crystals, our DFT code and VASP agreed within 0.05 eV on a centre and 1 point on a share nine times in ten, but another choice of orbitals often changes a share by 10 to 60% of itself, and typically moves a centre by 0.1 eV, or by 0.3 for an early metal's d and 0.7 for a metal's p."}, "notes": ["Our DFT code projects the states on free atoms' orbitals, made orthogonal by Löwdin's method, and our own script averages over energy, so counts and shares are approximate.", "A shell's centre is the mean energy of the middle 80% of its filled states, over all its element's atoms, and its marks are the means around their 10% and 90% points. Its count includes its share of the bonds, so a formally empty shell has one too.", "What a shell has below the lowest energy that is counted, as in the 2s bands of N, O and F, is left out, so its count can be short.", "Energies are from the Fermi level, and states are counted down to −12 eV. A shell may have gaps between its marks, so its centre is a mean and needn't be a level. Weight in a distant band can pull a mark far out, and the centre too.", "Densities of states are of both spins, and are converged to about 5%, except beside narrow peaks and in dips. Those at the Fermi level are averaged over about 0.1 eV, so beside a steep edge they take in its tail.", "The rest of the states lies in shells that aren't named, such as most elements' outer s, or in no orbital, as between the atoms. Most metals' empty p shells aren't projected on, so their neighbours' counts and shares take in part of that weight.", "These states are calculated without spin–orbit coupling, which would split Hf 5d."], "structure": {"cell": {"a": 5.697, "c": 16.255}, "sites": [["Hf", "18f", 0.0057, 0.3486, 0.5907], ["N", "3a", 0, 0, 0], ["S", "3b", 0, 0, 0.5]], "relaxed_in": "r²SCAN", "starting_structure": "a calculated one from the Alexandria database"}, "values": {"filled_shells": {"Hf 5d": {"electrons_per_atom": 2.9, "centre_eV": -1.96, "lower_mark_eV": -5.9, "upper_mark_eV": -0.5}, "N 2p": {"electrons_per_atom": 4.1, "centre_eV": -5.43, "lower_mark_eV": -6.6, "upper_mark_eV": -3.2}, "S 3p": {"electrons_per_atom": 4.3, "centre_eV": -6.32, "lower_mark_eV": -7.1, "upper_mark_eV": -3.8}}, "states_at_the_fermi_level_per_eV_per_atom": 0.37, "mean_states_per_eV_per_atom_in_ranges_from_the_fermi_level": {"−1.5 to 0 eV": 0.76, "−0.3 to 0 eV": 0.48, "0 to 0.3 eV": 0.3, "0 to 1.5 eV": 0.67}, "shares_at_the_fermi_level_percent": {"Hf 5d": 89, "N 2p": 2, "S 3p": 1, "the rest": 8}, "states_at_the_fermi_level_per_eV_per_atom_of_its_element": {"Hf 5d": 0.44, "N 2p": 0.063, "S 3p": 0.034}}, "ground_state": {"method": "r²SCAN", "program": "our DFT code", "energy_above_hull_meV_per_atom": 79, "magnetic_order": "none"}, "notes_on_the_results": {"notes": ["Within 1.5 eV of the Fermi level the density of states, per eV and atom and averaged over about 0.1 eV, is highest (1.27) at +0.65 eV. It stays above half of that from +0.43 to +0.88 eV. Within 1.5 eV of the Fermi level it is lowest (0.29) at +0.20 eV."]}, "run_times": {"this_property": ["Our DFT code, r²SCAN single point with density of states (8 atoms, 8×8×8 k-mesh, 14×14×14 k-mesh for the density of states): 33 s on 16 vCPUs (AMD EPYC)."]}}